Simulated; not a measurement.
{"formula": "TiAu2", "space_group": "I4/mmm", "property": "relaxed structure and ground state", "method": {"name": "PBEsol", "program": "dft", "in_general": "The crystal is relaxed with density functional theory in a plane-wave PAW code, using PBEsol, a GGA functional, with spin. DFT starts from a learned potential's guess (PET-MAD or PET-OMat) where that lies near the starting structure, and from the starting structure too where the guess goes far. A few collinear magnetic orders are tried wherever a moment survives, and the relaxation keeps the starting symmetry unless such an order lowers it. All this is at 0 K, for perfectly ordered crystals, without zero-point energy, spin–orbit coupling, a Hubbard U or long-range dispersion forces."}, "values": {"volume_Å3_per_atom": 16.45, "density_g_per_cm3": 14.87, "formation_energy_eV_per_atom": -0.487, "band_gap_eV": 0.0, "magnetic_order": "antiferromagnetic", "net_spin_moment_μB_per_formula_unit": 0.0, "largest_atomic_spin_moment_μB": 0.35}, "structure": {"cell": {"a": 3.414, "c": 8.466}, "sites": [["Ti", "2a", 0, 0, 0], ["Au", "4e", 0, 0, 0.335]], "relaxed_in": "PBEsol", "starting_structure": "a calculated one from the Materials Project", "before_relaxation": {"space_group": "I4/mmm", "cell": {"a": 3.437, "c": 8.579}, "sites": [["Ti", "2a", 0, 0, 0], ["Au", "4e", 0, 0, 0.3356]]}}, "notes_on_the_results": {"notes": ["Relaxed TiAu₂: space group I4/mmm, 3 atoms in the primitive cell, 16.45 Å³ per atom, 14.87 g/cm³", "Neighbours: Ti has 10 Au (8 at 2.79 and 2 at 2.84 Å) and 4 Ti at 3.41 Å. Au has 5 Ti (4 at 2.79 and 1 at 2.84 Å) and 5 Au (1 at 2.79 and 4 at 2.81 Å).", "Formation energy: −0.487 eV per atom, from ω-Ti (space group P6/mmm; PBEsol puts this form 14 meV per atom lower than hcp Ti) and fcc Au (space group Fm-3m).", "Magnetism: antiferromagnetic, with no net moment. Spins are parallel out to 4.83 Å, and opposed in all of the Ti–Ti pairs at 4.87 Å and in none at 6.83 Å. The spins form alternating (001) layers, 4.2 Å apart. The moments within atomic spheres, whose radii are about 0.4 of each atom's shortest bond and so grow with it, are Ti ±0.35 μB. DFT often gives a metal weak moments that the real one lacks, so these may not be real.", "This is the lowest state found from five collinear starts. On the structure relaxed from parallel spins, rougher runs with fewer k-points give the states these energies in meV per Ti, by the share of Ti–Ti pairs that are opposed: this order (none at 4.83 Å and all at 4.87 Å), −6.6; parallel (0.2 μB on Ti), 0; no moments, +3.8. With each relaxed and with the full k-points, this state lies 7.0 meV per Ti below parallel spins.", "Band gap (PBEsol): none, so it is a metal. The density of states at the Fermi level, averaged over about 0.1 eV, is 0.47 per eV per atom."]}, "run_times": {"this_calculation": ["PBEsol single point, 7 runs: from 3 s (3 atoms, 200 k-points, spin-polarised) to 12 s (6 atoms, 2,250 k-points, spin-polarised) on 4 vCPUs (AMD EPYC), summing to 40 s.", "PBEsol relaxation (3 atoms, 864 k-points, spin-polarised, 5 steps): 6 s on 4 vCPUs (AMD EPYC).", "PBEsol relaxation, 3 runs (spin-polarised, 4 steps): from 8 s (3 atoms, 4,500 k-points) to 17 s (6 atoms, 2,250 k-points) on 16 vCPUs (AMD EPYC), summing to 38 s.", "PBEsol single point with band energies (6 atoms, 2,250 k-points, bands at 211 k-points, spin-polarised): 16 s on 16 vCPUs (AMD EPYC).", "Together these used 17 vCPU-minutes."]}}